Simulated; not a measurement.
{"formula": "Ca3LaIr2", "space_group": "C2/m", "property": "plasma frequency and Fermi velocity", "method": {"name": "r²SCAN", "program": "The DFT code and BoltzTraP2 26.3.1", "known_error": "In our tests on 28 metals, its plasma frequencies missed the measured ones by 13% in the median and were mostly too high, most of all in the magnets Fe and FeSn, at 1.7 and 2.6 times the measured."}, "notes": ["BoltzTraP2 interpolated the bands from 1332 irreducible k-points. The sums over the Fermi surface are at 300 K, without spin–orbit coupling. The plasma frequency is Drude's, unscreened. All electrons are taken to have one mean free path λ, which isn't calculated. Correlations that make electrons heavier are left out."], "structure": {"cell": {"a": 19.922, "b": 4.148, "c": 8.268, "beta": 111.79}, "sites": [["Ca", "4i", 0.0251, 0, 0.3332], ["Ca", "4i", 0.3217, 0, 0.5622], ["Ca", "4i", 0.3993, 0, 0.9933], ["La", "4i", 0.1891, 0, 0.798], ["Ir", "4i", 0.203, 0, 0.2012], ["Ir", "4i", 0.4289, 0, 0.3815]], "relaxed_in": "r²SCAN", "starting_structure": "a calculated one from the Alexandria database"}, "values": {"plasma_frequency_eV": 2.33, "rms_fermi_velocity_1e5_m_per_s": 3.17, "resistivity_times_mean_free_path_1e-16_ohm_m2": 31.7, "lowest_plasma_frequency_eV": 2.14, "highest_plasma_frequency_eV": 2.64, "resistivity_times_mean_free_path_along_best_axis_1e-16_ohm_m2": 26.8, "resistivity_times_mean_free_path_along_worst_axis_1e-16_ohm_m2": 37.4}, "ground_state": {"method": "r²SCAN", "program": "dft", "energy_above_hull_meV_per_atom": 31, "magnetic_order": "none"}, "notes_on_the_results": {"notes": ["The plasma frequency is 2.64 eV at 10° from the normal to the bc plane, 2.19 along b and 2.14 at 10° from c, with a root mean square of 2.33. On their own k-mesh, these sums have 0.55 states per eV and atom at the Fermi level.", "The resistivity times λ is 26.8 × 10⁻¹⁶ Ω m² at 18° from the normal to the bc plane, 32.6 along b and 37.4 at 18° from c, with a harmonic mean of 31.7."]}, "run_times": {"this_property": ["r²SCAN single point with band energies, 7 runs (12 atoms, 160 k-points): from 16 s (bands at 69 k-points) to 68 s (bands at 1,332 k-points) on 16 vCPUs (AMD EPYC), summing to 3.7 min.", "BoltzTraP2, band interpolation and Boltzmann transport, 4 runs (12 atoms): from 3 s (4 bands, 69 irreducible k-points) to 9 s (5 bands, 1,332 irreducible k-points) on 4 vCPUs (AMD EPYC), summing to 18 s.", "Together these used 61 vCPU-minutes."]}}